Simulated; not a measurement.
{"formula": "LaNi2Sn2", "space_group": "I4/mmm", "property": "orbital make-up of the electronic states", "method": {"name": "r²SCAN, with Löwdin's projections of the states", "program": "our DFT code", "known_error": "In our tests on 61 crystals, our DFT code and VASP agreed within 0.05 eV on a centre and 1 point on a share nine times in ten, but another choice of orbitals often changes a share by 10 to 60% of itself, and typically moves a centre by 0.1 eV, or by 0.3 for an early metal's d and 0.7 for a metal's p."}, "notes": ["Our DFT code projects the states on free atoms' orbitals, made orthogonal by Löwdin's method, and our own script averages over energy, so counts and shares are approximate.", "A shell's centre is the mean energy of the middle 80% of its filled states, over all its element's atoms, and its marks are the means around their 10% and 90% points. Its count includes its share of the bonds, so a formally empty shell has one too.", "Energies are from the Fermi level, and states are counted down to −12 eV, or −17 for La 5d, Sn 5s and Sn 5p. A shell may have gaps between its marks, so its centre is a mean and needn't be a level. Weight in a distant band can pull a mark far out, and the centre too.", "Densities of states are of both spins, and are converged to about 5%, except beside narrow peaks and in dips. Those at the Fermi level are averaged over about 0.1 eV, so beside a steep edge they take in its tail.", "The rest of the states lies in shells that aren't named, such as most elements' outer s, or in no orbital, as between the atoms. Most metals' empty p shells aren't projected on, so their neighbours' counts and shares take in part of that weight.", "The d shell of La is wide enough to take in part of the neighbours' states, so its weight in the filled states and at the Fermi level can be too high.", "The f shell of La is empty in the free atom, so its count is mixed in from other states, and its weight in the filled states and at the Fermi level depends much on the projection.", "These states are calculated without spin–orbit coupling, which would split Sn 5p.", "The remaining notes are on the crystal's structure and ground state.", "A real form can lie above another if it is made at high pressure or temperature. DFT can also misrank two forms, as r²SCAN puts rutile above anatase, and hcp Co above bcc."], "caution": "The crystal's structure or ground state is in some doubt; see the notes after the results.", "values": {"filled_shells": {"La 5d": {"electrons_per_atom": 2.2, "centre_eV": -2.18, "lower_mark_eV": -6.9, "upper_mark_eV": -0.2}, "La 4f": {"electrons_per_atom": 0.2, "centre_eV": -1.66, "lower_mark_eV": -4.5, "upper_mark_eV": -0.2}, "Ni 3d": {"electrons_per_atom": 8.9, "centre_eV": -1.63, "lower_mark_eV": -2.7, "upper_mark_eV": -0.6}, "Sn 5s": {"electrons_per_atom": 1.4, "centre_eV": -7.79, "lower_mark_eV": -9.2, "upper_mark_eV": -4.0}, "Sn 5p": {"electrons_per_atom": 2.9, "centre_eV": -2.83, "lower_mark_eV": -5.3, "upper_mark_eV": -0.7}}, "states_at_the_fermi_level_per_eV_per_atom": 0.75, "mean_states_per_eV_per_atom_in_ranges_from_the_fermi_level": {"−1.5 to 0 eV": 1.43, "−0.3 to 0 eV": 0.95, "0 to 0.3 eV": 0.56, "0 to 1.5 eV": 0.38}, "shares_at_the_fermi_level_percent": {"Ni 3d": 44, "La 5d": 25, "Sn 5p": 21, "Sn 5s": 2, "La 4f": 2, "the rest": 5}, "states_at_the_fermi_level_per_eV_per_atom_of_its_element": {"La 5d": 0.94, "La 4f": 0.078, "Ni 3d": 0.83, "Sn 5s": 0.045, "Sn 5p": 0.4}}, "structure": {"cell": {"a": 4.467, "c": 10.431}, "sites": [["La", "2a", 0, 0, 0], ["Ni", "4d", 0, 0.5, 0.25], ["Sn", "4e", 0, 0, 0.3603]], "relaxed_in": "r²SCAN", "starting_structure": "a calculated one from the Materials Project"}, "ground_state": {"method": "r²SCAN", "program": "our DFT code", "energy_above_hull_meV_per_atom": 49, "magnetic_order": "none"}, "notes_on_the_results": {"notes": ["Within 1.5 eV of the Fermi level the density of states, per eV and atom and averaged over about 0.1 eV, is highest (3.78) at −1.40 eV. It stays above half of that from −1.78 to −1.23 eV, which reaches beyond those 1.5 eV. Within 1.5 eV of the Fermi level it is lowest (0.22) at +1.25 eV.", "The remaining notes are on the crystal's structure and ground state.", "The crystal lies 49 meV per atom above another structure of this formula, one from OQMD in space group P2_1/m."]}, "run_times": {"this_property": ["Our DFT code, r²SCAN single point with density of states (5 atoms, 9×9×9 k-mesh, 16×16×16 k-mesh for the density of states): 34 s on 4 vCPUs (AMD EPYC)."]}}